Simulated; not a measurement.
{"formula": "Ca3Rh8B6", "space_group": "Fmmm", "property": "Seebeck coefficient against doping and temperature", "of": {"carriers": "holes"}, "method": {"name": "Boltzmann equation at a constant relaxation time, on HSE06's bands with spin–orbit coupling, as our own script fitted them to its levels and r²SCAN's", "program": "The DFT code and BoltzTraP2 26.3.1", "known_error": "In our tests on five undoped semimetals at 300 K, it had the wrong sign in two, and missed the measured coefficients by 8 to 79 μV/K, while it gave another, Fe₂VAl, a false gap of about 1 eV. In later tests with the DFT code on ScAs and WSi₂, whose bands overlap by over 1 eV, it had the right signs, and missed their small coefficients by up to 7 μV/K. Our only test on a doped crystal whose bands overlap by over 0.1 eV in r²SCAN was Cu₃SbSe₄, which is really a semiconductor, and there it missed measured coefficients by up to 370 μV/K."}, "notes": ["Each mass is that of one parabolic band with as many holes and the same conductivity or Seebeck coefficient. Those are of the holes alone, and count the undoped crystal's own among them.", "The values without an axis are for grains of all orientations side by side.", "While one sign of carrier conducts, the coefficient depends on how the relaxation time changes with energy, and not on its length. The second set of values has scattering in proportion to the density of states, which in doped crystals missed measurements by more, nearly always falling short, and sometimes had the wrong sign. Among undoped semimetals it had the measured sign in CoSi, NbP, NbAs, TaAs and ScAs, but on r²SCAN's bands not in Fe₂VAl.", "Doping only moves the Fermi level in the static crystal's bands, which is crude at 10²¹ per cm³. Phonon drag and polarons are left out, and whether the crystal can be so doped or so heated isn't calculated."], "caution": "Some of these results are doubtful; see the notes after them.", "structure": {"cell": {"a": 5.499, "b": 9.725, "c": 17.01}, "sites": [["Ca", "4a", 0, 0, 0], ["Ca", "8i", 0, 0, 0.1821], ["Rh", "8f", 0.25, 0.25, 0.25], ["Rh", "8i", 0, 0, 0.4136], ["Rh", "16j", 0.25, 0.25, 0.0848], ["B", "8h", 0, 0.3335, 0], ["B", "16m", 0, 0.16, 0.3288]], "relaxed_in": "r²SCAN", "starting_structure": "a measured one from the Crystallography Open Database"}, "values": {"seebeck_coefficient_microvolt_per_K": null}, "ground_state": {"method": "r²SCAN", "program": "dft", "energy_above_hull_meV_per_atom": 0, "magnetic_order": "none"}, "notes_on_the_results": {"notes": ["Those differ slightly, which adds to the error of any difference between the runs, and can by itself fail a check.", "The fit to HSE06's levels misses by more than our check allows. The interpolation misses further points by about 16 meV, which is more than our check allows. So the figures are only a guide, and aren't counted as this crystal's values.", "The bands are r²SCAN's, corrected by a fit to HSE06's own levels at 60 k-points. Near the edges the fit misses a point that is left out of it by about 37 meV, on average.", "The bands have an overlap of 1.15 eV, against an overlap of 0.81 eV in r²SCAN with spin–orbit coupling. A narrow gap or an overlap can change much with the method, and these results with it. HSE06 was made self-consistent on a thin k-mesh, which can widen a narrow gap by about 0.05 eV.", "Within 0.3 eV of their top, the valence bands have maxima at the zone-boundary point k = (0, 1, 0) (one valley) and at a point near k = (0, 0, 0.31) (2 valleys, 0.05 eV lower). Here k is in the reciprocal axes of the conventional cell. Valleys with a barrier of under 15 meV between them count as one.", "BoltzTraP2 interpolated the bands from 778 k-points that symmetry leaves distinct, and misses further points in and around the overlap by about 16 meV.", "If the real crystal has a gap, even HSE06 may leave it too narrow or closed, since the structure was relaxed without one, which can move the bonds that set it.", "The undoped crystal's own electrons and holes change the coefficient by 10 μV/K or more up to 10²¹ per cm³ at 300 K, up to 10²¹ at 600 K and up to 10²¹ at 900 K, and the second set's often at heavier doping and lower temperature too. Those values, of which some even have their sign reversed, hang on the overlap, and on giving electrons and holes the same relaxation time.", "The undoped values hang on the overlap, and the coefficient above all on the assumption that electrons and holes have the same relaxation time.", "The highest power factor is sought among the dopings of 10¹⁷ to 10²¹ per cm³ that give the coefficient the carriers' own sign, and leave the Fermi level within 0.5 eV of the overlap. At 300 K it is still rising at one of those limits. At 600 and 900 K there is no such doping. At 300 K its coefficient is under 100 μV/K in size, so the carriers' own conduction of heat would leave a poor thermoelectric."]}, "run_times": {"this_property": ["r²SCAN+SOC single point with band energies, 17 runs (17 atoms, 240 k-points): from 26 s (bands at 4 k-points) to 64 s (bands at 64 k-points) on 16 vCPUs (AMD EPYC), summing to 15 min.", "Gaussian-process model of a hybrid's correction to the bands, 5 runs: 2 to 4 s each on 4 vCPUs, summing to 13 s.", "HSE06+SOC single point with band energies, 4 runs (17 atoms, 15 k-points, light settings): from 11 min (bands at 9 k-points) to 13 min (bands at 12 k-points) on 16 vCPUs (AMD EPYC), summing to 48 min.", "HSE06+SOC single point with band energies (17 atoms, 15 k-points, bands at 12 k-points, light settings): 1.8 min on 16 vCPUs (AMD EPYC).", "BoltzTraP2, band interpolation and Boltzmann transport (17 atoms, 21 bands, 778 irreducible k-points): 28 s on 4 vCPUs (AMD EPYC).", "BoltzTraP2, band interpolation and search for valleys (17 atoms, 21 bands, 778 irreducible k-points): 19 s on 4 vCPUs (AMD EPYC).", "Together these used 17 vCPU-hours."]}}